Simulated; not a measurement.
{"formula": "Ba2DyTaO6", "space_group": "Fm-3m", "property": "refractive index and optical absorption", "method": {"name": "r²SCAN by independent particles, moved to HSE06's gap, without excitons, local fields, phonons or spin–orbit coupling", "program": "our DFT code", "known_error": "We have no test with 4f electrons held in the core, and in our tests on 54 other crystals with direct gaps over 1.2 eV, it missed the refractive index measured below the gap by 3% on average."}, "notes": ["The 4f electrons of Dy are held in the core, so every transition from or to them is missing, and the real crystal can absorb light below these onsets.", "The onsets share the error of HSE06's gap. In our tests on 35 oxides of early transition metals to which it gave over 4 eV, HSE06's gap was always wider than the measured one, mostly an edge of absorption, by 1.0 eV on average.", "The remaining notes are on the crystal's structure and ground state.", "Dy is calculated as trivalent, with its 4f electrons held in the core, so their moment and levels are left out. Its PAW file is pslibrary's, regenerated with an added f projector that was set by agreement with VASP.", "The gap in r²SCAN is usually too narrow, but the 4f levels that are left out, above all Pr's and Tb's, can really lie inside a wide gap, and make the real one narrower still.", "With spin–orbit coupling a gap in r²SCAN is usually too narrow, so it needn't be nearer the real one than the gap without.", "The ground state's values with spin–orbit coupling are our DFT code's without it, plus the changes that VASP finds in r²SCAN, since our DFT code can't add it with our PAW files that hold 4f electrons in the core."], "caution": "Some of these results are doubtful; see the notes after them.", "values": {"refractive_index_at_long_wavelengths": 2.01, "electronic_permittivity": 4.04, "refractive_index_at_589_nm": 2.05, "abbe_number": 37, "onset_of_direct_absorption_at_1_per_μm_eV": 5.17, "onset_above_band_gap_eV": 0.2, "onset_of_direct_absorption_at_10_per_μm_eV": 5.47, "direct_absorption_at_589_nm_per_μm": 0, "efficiency_of_an_ideal_solar_cell_0.5_μm_thick_by_direct_absorption_percent": 0.0}, "structure": {"cell": {"a": 8.46}, "sites": [["Ba", "8c", 0.25, 0.25, 0.25], ["Dy", "4a", 0, 0, 0], ["Ta", "4b", 0.5, 0.5, 0.5], ["O", "24e", 0.2643, 0, 0]], "relaxed_in": "r²SCAN", "starting_structure": "a calculated one from the Materials Project"}, "ground_state": {"method": "r²SCAN", "program": "our DFT code", "energy_above_hull_meV_per_atom": 0, "magnetic_order_without_4f_moments": "none"}, "notes_on_the_results": {"notes": ["Every transition is moved up by 0.97 eV, which makes the least direct gap 4.97 eV, as in HSE06. That is also its band gap.", "The transition across r²SCAN's least direct gap, at Γ, is forbidden or nearly so: its Kane energy 2|p|²/m is under 0.01 eV. The first transition at that point whose mean Kane energy is 1 eV or more lies 0.20 eV higher.", "Up to 12 eV, the mean ε₂, smoothed by 0.1 eV, has peaks of 5.6 at 6.9 eV, 5.6 at 7.9 eV and 5.0 at 11.5 eV.", "Spin–orbit coupling, which is left out, narrows the least direct gap by an estimated 0.11 eV, and may move the onsets by as much.", "The remaining notes are on the crystal's structure and ground state.", "The ground state's band edges weren't searched for again with spin–orbit coupling, so its gap with that may be too wide."]}, "run_times": {"this_property": ["Our DFT code, HSE06 single point (10 atoms, 4×4×4 k-mesh): 15 s on 16 vCPUs (Intel Xeon).", "Our DFT code, r²SCAN single point with independent-particle optics (10 atoms, 5×5×5 k-mesh, 93 bands, k·p interpolation between the k-points): 44 s on 4 vCPUs (Intel Xeon).", "Our DFT code, r²SCAN single point with independent-particle optics (10 atoms, 5×5×5 k-mesh, 1 k-point for the optics, 39 empty bands): 12 s on 4 vCPUs (Intel Xeon).", "Together these used 7.7 vCPU-minutes."]}}